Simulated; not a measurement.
{"formula": "Fe5Si", "space_group": "P-3m1", "property": "shifts of the vibrations at Γ with pressure", "method": {"name": "harmonic modes at Γ, from force constants by displacements in r²SCAN, in cells with 2% less and more volume, with the shape and atoms relaxed, in the same magnetic order", "program": "The DFT code, with our own scripts for the modes and their slopes", "known_error": "In our only test on a metal, Sb, the slope was nearly twice the measured one, while in 14 insulators without moments, half of 62 measured slopes, all under 10 cm⁻¹ per GPa, were met within 0.4."}, "notes": ["A Grüneisen parameter is −d ln ν/d ln V, and a slope is that times the frequency over the bulk modulus, both at zero pressure and 0 K.", "In our tests, two codes' Grüneisen parameters differed by up to 0.15 for lines above 170 cm⁻¹, and mostly by up to 0.4 for those from 90 to 150, and none under 90 was compared. For a line near 90 cm⁻¹ that pressure softens fast, they were −5.9 and −4.4.", "In our tests on 20 non-magnetic metals in r²SCAN, 1.5 times the k-points along each axis changed the highest line's Grüneisen parameter by 3% or less in 18, and by 10 and 14% in the other two.", "The k-points can move a metal's low modes far: in our tests a denser mesh raised one by half in one metal, and made a large imaginary one real in another.", "The remaining notes are on the crystal's structure and ground state.", "r²SCAN puts the magnetic metals Cr, Fe and Co too low in energy beside many of their compounds, so one that has been made can seem unstable, most of all where that element is among its competing phases.", "r²SCAN can give a metal moments that are too large, or that the real one lacks, and can choose the wrong order."], "caution": "Some of these results are doubtful; see the notes after them.", "values": {"highest_mode_slope_cm-1_per_GPa": 3.1, "highest_mode_gruneisen_parameter": 1.51, "least_gruneisen_parameter_of_modes_from_50_cm-1": 1.0, "modes": [{"frequency_cm-1": 157, "symmetry": "A2u", "allowed_in": "infrared", "gruneisen_parameter": 2.9, "slope_cm-1_per_GPa": 2.6, "kinetic_energy_and_motion": "Fe 70%, Si 30%"}, {"frequency_cm-1": 190, "symmetry": "Eg", "allowed_in": "Raman", "gruneisen_parameter": 1.8, "slope_cm-1_per_GPa": 2.0, "kinetic_energy_and_motion": "Fe 100%"}, {"frequency_cm-1": 199, "symmetry": "A1g", "allowed_in": "Raman", "gruneisen_parameter": 1.0, "slope_cm-1_per_GPa": 1.1, "kinetic_energy_and_motion": "Fe 100%"}, {"frequency_cm-1": 201, "symmetry": "Eu", "allowed_in": "infrared", "gruneisen_parameter": 2.1, "slope_cm-1_per_GPa": 2.4, "kinetic_energy_and_motion": "Fe 74%, Si 26%"}, {"frequency_cm-1": 282, "symmetry": "A1g", "allowed_in": "Raman", "gruneisen_parameter": 1.69, "slope_cm-1_per_GPa": 2.8, "kinetic_energy_and_motion": "Fe 100%"}, {"frequency_cm-1": 285, "symmetry": "Eu", "allowed_in": "infrared", "gruneisen_parameter": 2.11, "slope_cm-1_per_GPa": 3.5, "kinetic_energy_and_motion": "Fe 84%, Si 16%"}, {"frequency_cm-1": 288, "symmetry": "Eg", "allowed_in": "Raman", "gruneisen_parameter": 1.92, "slope_cm-1_per_GPa": 3.2, "kinetic_energy_and_motion": "Fe 100%"}, {"frequency_cm-1": 301, "symmetry": "A2u", "allowed_in": "infrared", "gruneisen_parameter": 1.69, "slope_cm-1_per_GPa": 2.9, "kinetic_energy_and_motion": "Fe 100%"}, {"frequency_cm-1": 338, "symmetry": "Eu", "allowed_in": "infrared", "gruneisen_parameter": 1.6, "slope_cm-1_per_GPa": 3.1, "kinetic_energy_and_motion": "Fe 52%, Si 48%; stretches Fe–Si"}, {"frequency_cm-1": 354, "symmetry": "A2u", "allowed_in": "infrared", "gruneisen_parameter": 1.51, "slope_cm-1_per_GPa": 3.1, "kinetic_energy_and_motion": "Si 61%, Fe 39%; stretches Fe–Si"}], "bulk_modulus_GPa": 174, "percent_change_of_axes_for_1_percent_of_volume": {"a": 0.36, "c": 0.28}}, "structure": {"cell": {"a": 4.006, "c": 4.949}, "sites": [["Fe", "1a", 0, 0, 0], ["Fe", "2d", "1/3", "2/3", 0.1762], ["Fe", "2d", "1/3", "2/3", 0.6751], ["Si", "1b", 0, 0, 0.5]], "relaxed_in": "r²SCAN", "starting_structure": "a calculated one from the Alexandria database"}, "ground_state": {"method": "r²SCAN", "program": "dft", "energy_above_hull_meV_per_atom": 1, "magnetic_order": "ferromagnetic"}, "notes_on_the_results": {"notes": ["If it's really a metal, free electrons largely hide the infrared lines.", "A separate calculation of its harmonic spectrum, by frozen waves, found no imaginary mode at its own wavevectors."]}, "run_times": {"this_property": ["r²SCAN relaxation in a fixed cell, 5 runs (6 atoms, 1,152 k-points, spin-polarised): from 8 s (2 steps) to 13 s (3 steps) on 16 vCPUs (AMD EPYC), summing to 52 s.", "r²SCAN finite-difference Γ-point phonons with their ground state, 3 runs (6 atoms, 1,152 k-points, spin-polarised): 2.2 to 6.2 min each on 16 vCPUs, summing to 11 min.", "Together these used 3.3 vCPU-hours."]}}